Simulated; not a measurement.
{"formula": "Na2GdYO4", "space_group": "I-4m2", "property": "refractive index and optical absorption", "method": {"name": "r²SCAN by independent particles, moved to HSE06's gap, without excitons, local fields, phonons or spin–orbit coupling", "program": "dft", "known_error": "We have no test on magnets, and in our tests on 54 other crystals with direct gaps over 1.2 eV, it missed the refractive index measured below the gap by 3% on average."}, "notes": ["In a magnet one shift for all transitions is crude, and those within an ion's own shell, which colour many such crystals, are missing. r²SCAN misplaces the f levels of Gd, so the transitions from or to them are unreliable.", "The remaining notes are on the crystal's structure and ground state.", "The gap in r²SCAN is typically 20 to 30% too narrow, by our tests.", "r²SCAN can choose the wrong magnetic order, or give one to a crystal that really has none."], "structure": {"cell": {"a": 4.624, "c": 10.357}, "sites": [["Na", "2a", 0, 0, 0], ["Na", "2c", 0, 0.5, 0.25], ["Gd", "2b", 0, 0, 0.5], ["Y", "2d", 0, 0.5, 0.75], ["O", "4e", 0, 0, 0.2751], ["O", "4f", 0, 0.5, 0.5305]], "relaxed_in": "r²SCAN", "starting_structure": "a calculated one from the Open Quantum Materials Database"}, "values": {"refractive_index_at_long_wavelengths": 1.84, "electronic_permittivity": 3.4, "refractive_index_at_589_nm": 1.87, "refractive_index_at_589_nm_by_polarisation": {"across c": 1.86, "along c": 1.9}, "birefringence_at_long_wavelengths": 0.033, "birefringence_at_589_nm": 0.035, "abbe_number": 40, "onset_of_direct_absorption_at_1_per_μm_eV": 5.75, "onset_above_band_gap_eV": 0.08, "onset_of_direct_absorption_at_10_per_μm_eV": 6.22, "direct_absorption_at_589_nm_per_μm": 0, "efficiency_of_an_ideal_solar_cell_0.5_μm_thick_by_direct_absorption_percent": 0.0}, "ground_state": {"method": "r²SCAN", "program": "dft", "energy_above_hull_meV_per_atom": 2, "magnetic_order": "antiferromagnetic"}, "notes_on_the_results": {"notes": ["Every transition is moved up by 0.98 eV, which makes the least direct gap 5.68 eV, as in HSE06. That is also its band gap, to within 0.02 eV.", "The transition across r²SCAN's least direct gap is allowed: its Kane energy 2|p|²/m is 2.18 eV, as a mean over polarisations (3.3 across c and 0.00 along c). That is summed over the 2 transitions within about 0.03 eV of the lowest. Another strong transition lies only 0.08 eV higher, and isn't counted.", "The polarisations' onsets lie close together: their spread, from where one reaches 1 per μm to where all do, is 0.04 eV.", "Up to 13 eV, the mean ε₂, smoothed by 0.1 eV, has peaks of 4.6 at 8.1 eV and 4.2 at 10.0 eV.", "The onsets share the error of HSE06's gap. In our tests on crystals other than halides to which it gave 4 to 6 eV, HSE06 missed 14 measured band gaps by 0.4 eV on average, nearly always too narrow, and 28 edges of absorption by as much, either way."]}, "run_times": {"this_property": ["HSE06 single point with band energies (16 atoms, 3×3×3 k-mesh, bands at 6 k-points, spin-polarised): 69 s on 16 vCPUs (Intel Xeon).", "r²SCAN single point with independent-particle optics (16 atoms, 216 k-points, 153 bands, k·p interpolation between the k-points, spin-polarised): 2.2 min on 16 vCPUs (Intel Xeon).", "r²SCAN single point with independent-particle optics (16 atoms, 216 k-points, 1 k-point for the optics, 65 empty bands, spin-polarised): 39 s on 16 vCPUs (AMD EPYC).", "Together these used 63 vCPU-minutes."]}}